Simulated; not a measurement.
{"formula": "MgZn2WN4", "space_group": "I-42m", "property": "elastic stiffness", "method": {"name": "r²SCAN, from the stresses under strains of about 1% with the atoms relaxed, at 0 K", "program": "dft", "known_error": "In our tests of r²SCAN on semiconductors and insulators without moments, the bulk modulus was typically 6% from the measured one (167 crystals), and the shear modulus 4%, mostly too high (57)."}, "notes": ["The constants are the independent ones, in Voigt's notation, with x along a and y in the plane of a and b.", "The first three moduli are a polycrystal's, as Hill's means of Reuss's and Voigt's bounds, and they give the sound speeds and the Debye temperature. The hydrostatic bulk modulus is a single crystal's, in the limit of zero pressure. The minimum conductivity is Cahill's estimate of what vibrations alone would carry in the same solid fully disordered, at high temperature, and isn't the crystal's.", "An elastically stable crystal can still have unstable vibrations.", "The values leave out spin–orbit coupling.", "The remaining notes are on the crystal's structure and ground state.", "The gap in r²SCAN is typically 20 to 30% too narrow, by our tests."], "structure": {"cell": {"a": 4.699, "c": 8.965}, "sites": [["Mg", "2a", 0, 0, 0], ["Zn", "4d", 0, 0.5, 0.25], ["W", "2b", 0, 0, 0.5], ["N", "8i", 0.2305, 0.2305, 0.3804]], "relaxed_in": "r²SCAN", "starting_structure": "a calculated one from the Alexandria database"}, "values": {"bulk_modulus_GPa": 151, "shear_modulus_GPa": 68.0, "young_modulus_GPa": 177, "poisson_ratio": 0.3, "elastically_stable": true, "elastic_constants_GPa": {"C11": 220, "C12": 119, "C13": 123, "C33": 196, "C44": 88.5, "C66": 92.2}, "density_g_per_cm3": 6.63, "hydrostatic_bulk_modulus_GPa": 151, "bulk_modulus_bounds_GPa": [151, 152], "shear_modulus_bounds_GPa": [64.0, 72.0], "universal_anisotropy_index": 0.63, "bulk_over_shear_modulus": 2.23, "young_moduli_along_x_y_z_GPa": [131, 131, 107], "linear_compressibilities_along_x_y_z_per_TPa": [2.02, 2.02, 2.57], "longitudinal_sound_speed_km_per_s": 6.04, "transverse_sound_speed_km_per_s": 3.2, "mean_sound_speed_km_per_s": 3.58, "debye_temperature_K": 461, "minimum_lattice_thermal_conductivity_W_per_m_K": 1.3}, "ground_state": {"method": "r²SCAN", "program": "dft", "energy_above_hull_meV_per_atom": 10, "magnetic_order": "none"}, "run_times": {"this_property": ["r²SCAN relaxation in a fixed cell for the elastic constants, 2 runs (8 atoms, 200 k-points, 5 steps): 12 to 13 s each on 16 vCPUs (AMD EPYC).", "r²SCAN relaxation in a fixed cell for the elastic constants, 2 runs (8 atoms, 200 k-points, 5 steps): 24 to 27 s each on 4 vCPUs (AMD EPYC).", "Together these used 10 vCPU-minutes."]}}